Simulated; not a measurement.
{"formula": "Zr3TiO8", "space_group": "I-42m", "property": "point defect", "of": {"defect": "interstitial Ti"}, "method": {"name": "r²SCAN supercell at one k-point, searched from several starting structures in PBEsol, relaxed in VASP, given its energies by single points in our DFT code, corrected for its size, and set against HSE06's band edges", "program": "VASP 6.6.1 for the supercells' structures, with our DFT code for their energies, our DFT code for the band edges and the permittivity, and pydefect 0.10.1 for the correction", "known_error": "This sort of defect wasn't checked systematically, but donors' levels deeper than 0.1 eV were 0.4 eV from measured ones on average, and anion vacancies' 0.6 eV; formation energies were 0.5 eV off for Schottky and Frenkel pairs, nearly all in halides, and a like calculation of neutral oxygen vacancies was 0.8 eV off. All those tests but the oxygen vacancies' had VASP's energies for the supercells, and not our DFT code's. The cells weren't relaxed again in our DFT code, which would usually change the energies only slightly. A capture's relaxation and emission peak are more sensitive to that."}, "notes": ["Charges from +5 to 0 were calculated, in a supercell of 60 atoms whose images lie 9.5 Å apart. There, at one mean-value k-point, away from Γ, VASP relaxed 15 defect structures with PBEsol, and then, with r²SCAN, the best at each charge that the defect held. A relaxation stops, often at its first step in the second functional, once it is predicted to gain under 4 meV more in the first or 8 meV in the second, and that gain is counted. One that runs out of steps may have up to 50 meV left. The size correction (after Kumagai and Oba) uses a static permittivity of 18 to 49 by axis.", "The remaining notes are on the crystal's structure and ground state.", "In a wide-gap oxide of Ti, V, Nb, Ta, Mo or W, the gap in r²SCAN is typically 0 to 15% below the measured edge of absorption, by our tests."], "caution": "Some of these results are doubtful; see the notes after them.", "values": {"host_band_gap_eV": 5.13, "stable_charges": [5, 4, 3, 2, 1, 0], "further_charges_may_be_stable": true, "transition_levels": [{"charges": "+5/+4", "above_valence_band_eV": 0.96, "below_conduction_band_eV": 4.17}, {"charges": "+4/+3", "above_valence_band_eV": 3.33, "below_conduction_band_eV": 1.8}, {"charges": "+3/+2", "above_valence_band_eV": 3.43, "below_conduction_band_eV": 1.7}, {"charges": "+2/+1", "above_valence_band_eV": 3.81, "below_conduction_band_eV": 1.32}, {"charges": "+1/0", "above_valence_band_eV": 4.05, "below_conduction_band_eV": 1.08}], "formation_energy_with_fermi_level_at_valence_band_top_eV": {"+5": -12.06, "+4": -11.1, "+3": -7.77, "+2": -4.34, "+1": -0.53, "0": 3.52}, "formation_energy_with_fermi_level_in_mid_gap_eV": -0.84, "growth_for_these_energies": {"favours_the_defect": "most", "chemical_potentials_from_elements_at_0_K_eV": {"Ti": -1.98}, "in_equilibrium_with": ["the phases into which the crystal would decompose, in its place", "solid ZrO₂ from the Materials Project", "solid Ti₅O₉"]}, "opposite_growth": {"chemical_potentials_from_elements_at_0_K_eV": {"Ti": -7.78}, "in_equilibrium_with": ["the phases into which the crystal would decompose, in its place", "O₂ gas at 1000 K and 1 bar", "solid ZrO₂ from the Materials Project"], "adds_to_formation_energy_eV": 5.8}, "unpaired_electrons": {"+5": 1, "+4": 0, "+3": 1, "+2": 0, "+1": 1, "0": 0}, "capture_of_a_carrier": {"charge_before": 3, "captures": "hole", "zero_phonon_line_eV": 3.33, "relaxation_energy_eV": 1.43, "mean_phonon_energy_meV": 66, "huang_rhys_factor": null, "classical_barrier_to_nonradiative_capture_eV": 0.64, "emission_peak_if_radiative_eV": 1.91, "emission_width_at_300_K_eV": 0.78}}, "structure": {"cell": {"a": 5.041, "c": 10.462}, "sites": [["Zr", "2a", 0, 0, 0], ["Zr", "4d", 0, 0.5, 0.25], ["Ti", "2b", 0, 0, 0.5], ["O", "8i", 0.2073, 0.2073, 0.1572], ["O", "8i", 0.2222, 0.2222, 0.4085]], "relaxed_in": "r²SCAN", "starting_structure": "a calculated one from the Materials Project"}, "ground_state": {"method": "r²SCAN", "program": "our DFT code", "energy_above_hull_meV_per_atom": 22, "magnetic_order": "none"}, "notes_on_the_results": {"notes": ["Aligned by the mean electrostatic potential, HSE06's valence-band top lies 0.69 eV below r²SCAN's, and its conduction-band bottom 0.59 eV above r²SCAN's, whose gap is 3.85 eV with the supercell's settings. Unless it is said below, a deep level stays put while those edges move, so its depth changes by that edge's shift.", "The formation energies and levels are from single points in our DFT code with r²SCAN, at the same k-point, on the structures that VASP relaxed: the perfect cell's and the defect's at charges of +5, +4, +3, +2, +1 and 0. The elements' energies are our DFT code's too, as the chemical potentials are. The structures, the spins, the orbitals that decide which states count and the relaxation that follows a capture are VASP's. So are r²SCAN's own gap and band edges above, and the energy by which the perfect crystal traps a carrier, which therefore compares only roughly with the energies here.", "At a charge of +4, it has 6 O at 1.80 to 2.08 Å, and one Ti atom has moved 1.3 Å away from it. At a charge of +3, with one unpaired electron and 90% of the atoms' spin on two Ti, it has 6 O at 1.90 to 2.00 Å. At a charge of +5, with one unpaired electron and 79% of the atoms' spin on two O, it has 6 O at 1.80 to 2.07 Å, and one Ti atom has moved 1.4 Å away from it. At a charge of +2, it has 8 O at 2.04 to 2.32 Å. At a charge of +1, with one unpaired electron and 54% of the atoms' spin on one Ti, it has 8 O at 2.09 to 2.34 Å.", "These energies put the crystal 22 meV per atom above its competing phases of other formulas, which is within the functional's error, so it is taken as level with them, which narrows the chemical potentials' range or fixes them. From its element at 0 K, whatever else that would form, it costs 1.98 eV less.", "At a charge of +3 the defect can capture a hole from the valence-band top, which frees 3.33 eV. The atoms then move, by 6.4 amu^½ Å in mass-weighted distance, and give 1.43 eV to phonons, so the emission peaks at 1.91 eV. Of that relaxation, 0.62 eV is the correction for the cell's size, mostly for the ions' polarisation beyond it. The motion and its forces are only those within the cell. By the forces that set off that motion, the phonons' mean energy is 66 meV, and so the Huang–Rhys factor is 22. That makes the band 0.72 eV wide at half its height in the cold, and 0.78 eV at 300 K. The two states' parabolas cross 0.64 eV up, which is the classical barrier to capture without light. Any error in HSE06's gap passes into these energies. Stiff modes rule the phonons' mean energy, and far softer ones the atoms' motion, so that Huang–Rhys factor can't be trusted. The hole is taken from its band's edge, though by this method it first traps itself in this crystal, by 0.44 eV, which would lower the zero-phonon line by as much. In our tests in GaN, this method's emission peaks were 0.15 to 0.9 eV too low.", "Where Ti has a partly filled d or f shell, its levels are less sure, since r²SCAN misplaces such a shell. No run was made at a negative charge, since the search stops where PBEsol shows no level of the defect's own for more electrons, so such a state isn't ruled out. At a charge of +5 the correction for the cell's size is 1.9 eV. It takes the charge as a point, and hasn't been tested here at so high a charge, so what rests on that state is less sure than usual.", "O₂ is taken as no richer than at 1000 K and 1 bar, and all else is at 0 K. With the Fermi level less than 2.78 eV above the valence-band top its energy is below zero, so it would form until it had pushed the Fermi level back.", "The size correction reaches 1.9 eV, so the energy at a charge of +5 and +4 is less sure. The charge +3 is stable by only 0.05 eV, which is within this method's error, so it may not be stable at all. Its structure at a charge of 0 isn't described here, and may differ by bonds that are broken or made. Each charge's spin was chosen in PBEsol, at a k-point that splits degenerate levels, so a higher one may be the true one. Only its likeliest places were calculated, so a lower one may have been missed. Only the nearest neighbours are listed, so longer bonds may be left out. In such a compound of Ti, HSE06's gap may be too wide as well as too narrow, and the levels' depths err with it. The edges' error also passes into the formation energies of charged states, and of those with a shallow or localised carrier."]}, "run_times": {"this_property": ["Our DFT code, r²SCAN single point, 8 runs: from 4 s (12 atoms, 75 k-points) to 41 s (61 atoms, 1 k-point, spin-polarised, charged cell) on 4 vCPUs, summing to 3.8 min.", "Our DFT code, HSE06 single point with band energies (12 atoms, 75 k-points, bands at 6 k-points): 58 s on 16 vCPUs (AMD EPYC).", "Our DFT code, r²SCAN single point with band energies (12 atoms, 147 k-points, bands at 4 k-points): 7 s on 4 vCPUs (AMD EPYC).", "Our DFT code, r²SCAN DFPT Γ-point phonons, permittivity and Born charges with their ground state (12 atoms, 75 k-points, further k-points of its own for the field's response): 16 s on 16 vCPUs (Intel Xeon).", "pydefect, finite-size charge corrections, 20 runs: 2 to 3 s each on 4 vCPUs (AMD EPYC), summing to 50 s.", "Its runs, timed or not, include those on the perfect crystal, and any on an element, but not those behind its hull of competing phases."]}}